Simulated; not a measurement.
{"formula": "SrCuIn", "space_group": "C2/m", "property": "orbital make-up of the electronic states", "method": {"name": "r²SCAN, with Löwdin's projections of the states", "program": "our DFT code", "known_error": "In our tests on 61 crystals, our DFT code and VASP agreed within 0.05 eV on a centre and 1 point on a share nine times in ten, but another choice of orbitals often changes a share by 10 to 60% of itself, and typically moves a centre by 0.1 eV, or by 0.3 for an early metal's d and 0.7 for a metal's p."}, "notes": ["Our DFT code projects the states on free atoms' orbitals, made orthogonal by Löwdin's method, and our own script averages over energy, so counts and shares are approximate.", "A shell's centre is the mean energy of the middle 80% of its filled states, over all its element's atoms, and its marks are the means around their 10% and 90% points. Its count includes its share of the bonds, so a formally empty shell has one too.", "Energies are from the Fermi level, and states are counted down to −12 eV, or −17 for In 5s and In 5p. A shell may have gaps between its marks, so its centre is a mean and needn't be a level. Weight in a distant band can pull a mark far out, and the centre too.", "Densities of states are of both spins, and are converged to about 5%, except beside narrow peaks and in dips. Those at the Fermi level are averaged over about 0.1 eV, so beside a steep edge they take in its tail.", "The rest of the states lies in shells that aren't named, such as most elements' outer s, or in no orbital, as between the atoms. Most metals' empty p shells aren't projected on, so their neighbours' counts and shares take in part of that weight.", "The empty d shell of Sr is projected on for the shares, and not for the counts.", "The d shell of Sr is wide enough to take in part of the neighbours' states, so its weight at the Fermi level can be too high.", "These states are calculated without spin–orbit coupling, which would split In 5p."], "structure": {"cell": {"a": 12.648, "b": 4.441, "c": 5.676, "beta": 101.52}, "sites": [["Sr", "4i", 0.1164, 0, 0.321], ["Cu", "4i", 0.2141, 0, 0.8859], ["In", "4i", 0.4026, 0, 0.1877]], "relaxed_in": "r²SCAN", "starting_structure": "a calculated one from the Alexandria database"}, "values": {"filled_shells": {"Cu 3d": {"electrons_per_atom": 9.8, "centre_eV": -3.13, "lower_mark_eV": -3.7, "upper_mark_eV": -2.5}, "In 5s": {"electrons_per_atom": 1.5, "centre_eV": -5.44, "lower_mark_eV": -7.2, "upper_mark_eV": -1.7}, "In 5p": {"electrons_per_atom": 2.8, "centre_eV": -1.89, "lower_mark_eV": -4.4, "upper_mark_eV": -0.4}}, "states_at_the_fermi_level_per_eV_per_atom": 0.57, "mean_states_per_eV_per_atom_in_ranges_from_the_fermi_level": {"−1.5 to 0 eV": 0.48, "−0.3 to 0 eV": 0.53, "0 to 0.3 eV": 0.55, "0 to 1.5 eV": 0.5}, "shares_at_the_fermi_level_percent": {"In 5p": 44, "Sr 4d": 32, "Cu 3d": 6, "In 5s": 3, "the rest": 15}, "states_at_the_fermi_level_per_eV_per_atom_of_its_element": {"Sr 4d": 0.54, "Cu 3d": 0.098, "In 5s": 0.054, "In 5p": 0.74}}, "ground_state": {"method": "r²SCAN", "program": "our DFT code", "energy_above_hull_meV_per_atom": 54, "magnetic_order": "none"}, "notes_on_the_results": {"notes": ["Within 1.5 eV of the Fermi level the density of states, per eV and atom and averaged over about 0.1 eV, is highest (0.73) at the upper end of that range. Within 1.5 eV of the Fermi level it is lowest (0.28) at −0.45 eV."]}, "run_times": {"this_property": ["Our DFT code, r²SCAN single point with density of states, 2 runs (6 atoms, 567 k-points, 3,072-point k-mesh for the density of states): 38 to 41 s each on 16 vCPUs (AMD EPYC).", "Of these, the runs added for the analysis of the shells (methods run: r²SCAN) used 10 vCPU-minutes.", "Of these, the runs added for the analysis of the Fermi level (methods run: r²SCAN) used 11 vCPU-minutes.", "A calculation may also rest on runs that weren't added for it."]}}